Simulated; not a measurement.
{"material": "amorphous SiO₂/largely crystalline HfO₂ with an oxide layer of 50% Ba and 50% Pa", "family": "dipole layers between amorphous silica and largely crystalline hafnia", "design": {"dopant": "Ba", "codopant": "Pa", "share": 50}, "added_cations_1e14_per_cm2": {"Ba": 3.63, "Pa": 3.63}, "method": "Learned potentials made this structure. NEP89 quenched the two films, and PET-MAD relaxed them, and then, with every mass set to 25 u, melted the middle of the stack at 5000 K, held it at 3200 K for 4.5 ps, cooled it to 1400 K in 9 ps and then to 100 K, and relaxed it. r²SCAN at 500 eV (PAW, Γ point, dipole correction) then relaxed it for up to 12 steps, towards 0.12 eV/Å. Atoms tagged 0 stayed where the potentials put them, and those tagged 2 moved as one body. The undoped stacks' and crystalline oxides' values were calculated beforehand in the DFT code, with the same PAW files. A threshold shift is the vacuum step of a blank, which is the same stack with a layer of HfO₂, less this stack's.", "check_against_measurements": "This method missed its check: for six elements, differences between mean shifts were 0.32 V off, where 0.25 was allowed and predicting no change gives 0.44. That supports a large change's direction, and not its size. The other quantities are unchecked. No measured shift was compared for Ba. No measured shift was compared for Pa.", "limits": "There is no silicon channel, gate metal or fixed charge, and the layer was put at the interface by hand. The potentials have no explicit long-range electrostatics. PET-MAD's energies favour large dipoles more than r²SCAN's do, so it probably exaggerates differences between layers. The slab's free faces can set its gap. The melt's height is fixed by an assumed volume for each oxide, which the added thickness mostly repeats.", "note": "This is one small glass. Its step scatters from glass to glass by 0.6 to 1.2 V, depending on the layer, so only the mean of many is a prediction. A state's shares are as the DFT code divides it among the atoms, and another division would give other shares.", "zero_of_the_shifts": "The blank only adds HfO₂ to HfO₂, which should shift nothing, yet its vacuum step lies 0.26 ± 0.05 V from that of the stack with no layer, for an unknown cause. So the zero of these shifts is unsure by about that much, and those from the blank were mostly more negative than the measured ones.", "threshold_shift_of_all_cells_V": {"mean": -0.665, "standard_error": 0.073, "cells": 128, "mean_from_the_stack_with_no_layer": -0.401}, "r2SCAN": {"vacuum_step_hafnia_less_silica_eV": -1.695, "slab_gap_eV": 2.664, "highest_filled_state_shares": {"O": 0.91, "Si": 0.0, "Hf": 0.05, "Pa": 0.03, "Ba": 0.0}, "lowest_empty_state_shares": {"O": 0.12, "Si": 0.0, "Hf": 0.01, "Pa": 0.87, "Ba": 0.01}, "threshold_shift_V": 0.604, "largest_force_left_eV_per_angstrom": 0.58, "dopants": {"Ba": {"effective_coordination_number": 5.22, "oxygen_bond_angstrom": 2.693, "share_of_its_oxygens_on_Si": 0.53, "share_of_its_oxygens_on_Hf": 0.58}, "Pa": {"effective_coordination_number": 5.42, "oxygen_bond_angstrom": 2.187, "share_of_its_oxygens_on_Si": 0.16, "share_of_its_oxygens_on_Hf": 0.74}}, "Si_O_Si_bridges": 42, "oxygens_on_one_Si": 12, "O_O_bonds": 0}, "structure_from_the_learned_potentials": {"cell_angstrom": [10.5, 10.5, 30.0], "elements": "O O O Si O O Si Si O O O O O O Si O O Si Si O O O Si O O Si Si Si Si O O O Si Si O O O O O O O O O Si O Si O O O O O O Si Si Si O Si O Si O Si O O Si O Si Si O O O O O O O Hf Hf O O O Hf O O O Hf O Hf Hf O O O O Hf O Hf O O Hf O Hf O Hf O O Hf O Hf O O O O O O Hf O O O O Hf Hf Hf O O O O O Hf O Hf O O O Hf Hf Hf O O Hf O Hf O O O O O Pa O O Ba O Ba O O O Pa O Pa O Ba O O Pa O O Ba O O", "tags": "0101010001001100011110011111000000101000011100110011001110000000111100112121111221111222211111112111122221221222211122112221111212112112212211211111111111111111111111", "positions_angstrom": [[1.491, 1.993, 8.936], [2.257, 4.665, 10.168], [9.067, 2.102, 5.43], [6.032, 9.666, 10.822], [9.126, 8.83, 7.587], [3.217, 3.51, 16.563], [10.117, 4.784, 8.311], [3.852, 3.66, 6.599], [1.049, 8.034, 7.654], [5.024, 8.443, 10.42], [8.272, 7.332, 5.587], [5.706, 0.946, 8.157], [7.29, 1.973, 10.04], [0.301, 10.135, 9.074], [5.2, 6.271, 7.213], [8.322, 10.027, 5.392], [3.523, 3.583, 8.159], [1.119, 0.706, 9.965], [3.972, 2.038, 16.753], [5.146, 2.012, 17.917], [9.244, 8.304, 12.3], [2.605, 4.09, 5.686], [10.39, 8.672, 8.59], [2.598, 10.498, 10.273], [8.69, 3.235, 11.68], [7.138, 2.842, 11.406], [7.692, 8.276, 12.903], [9.803, 4.379, 11.465], [1.323, 4.971, 6.061], [8.034, 4.657, 5.784], [4.728, 7.453, 6.207], [4.507, 6.543, 8.661], [7.152, 0.854, 8.908], [3.943, 8.838, 6.503], [2.621, 7.394, 10.105], [4.949, 4.838, 6.509], [10.15, 4.539, 9.868], [9.481, 3.463, 7.607], [6.614, 1.457, 5.711], [8.233, 0.871, 7.689], [0.058, 4.29, 5.321], [7.138, 9.907, 9.659], [3.18, 0.668, 12.741], [3.93, 7.901, 9.317], [1.112, 4.947, 7.689], [1.286, 8.006, 6.042], [0.413, 1.002, 11.359], [3.402, 2.46, 10.696], [4.82, 10.1, 6.076], [6.773, 6.34, 7.474], [0.49, 4.048, 12.434], [9.968, 7.717, 9.828], [9.26, 3.594, 5.99], [5.319, 1.043, 6.566], [2.602, 3.19, 9.445], [3.343, 6.009, 12.198], [3.584, 0.901, 11.221], [9.29, 6.03, 7.672], [9.034, 8.709, 5.963], [0.013, 8.662, 5.313], [8.076, 6.075, 6.59], [2.578, 8.879, 5.653], [1.52, 6.485, 5.564], [8.101, 0.973, 6.066], [6.894, 9.511, 12.203], [2.269, 6.066, 10.998], [9.902, 7.157, 11.332], [9.043, 5.835, 11.655], [3.565, 8.89, 8.082], [4.25, 2.17, 6.17], [5.124, 0.481, 10.964], [9.272, 10.253, 16.61], [6.885, 5.41, 23.98], [7.836, 8.294, 14.502], [4.173, 5.647, 24.08], [1.689, 7.283, 19.102], [7.642, 1.821, 15.76], [6.085, 3.983, 20.566], [5.793, 9.173, 18.622], [4.29, 1.744, 24.12], [8.197, 0.295, 24.122], [7.834, 8.099, 17.226], [5.881, 0.165, 20.761], [9.624, 9.018, 20.412], [0.851, 9.177, 15.697], [6.955, 7.337, 23.294], [1.391, 3.603, 22.511], [5.252, 7.36, 24.513], [10.471, 3.527, 24.099], [0.482, 10.438, 20.765], [3.169, 8.878, 19.005], [6.288, 2.826, 14.712], [0.19, 8.548, 18.426], [0.803, 0.548, 16.72], [8.33, 1.379, 21.738], [2.683, 6.69, 20.808], [9.548, 9.118, 23.915], [5.344, 7.135, 20.204], [4.02, 5.222, 20.46], [4.587, 4.799, 18.592], [9.604, 1.667, 20.051], [8.014, 8.095, 24.687], [8.3, 6.22, 22.149], [9.163, 5.147, 23.674], [5.68, 1.994, 22.687], [4.742, 9.127, 20.456], [2.704, 2.154, 23.038], [4.884, 5.434, 22.265], [0.308, 1.993, 21.929], [2.319, 5.06, 23.517], [2.968, 0.036, 24.279], [8.472, 9.051, 22.205], [6.375, 3.916, 22.532], [8.605, 10.389, 19.356], [3.311, 9.585, 21.922], [2.616, 3.955, 20.924], [10.246, 6.807, 24.16], [4.163, 8.974, 23.749], [6.772, 7.197, 18.788], [6.375, 3.619, 18.561], [4.62, 3.694, 24.594], [5.481, 0.055, 24.24], [8.008, 3.334, 23.578], [0.199, 1.612, 18.318], [0.297, 7.356, 20.853], [9.502, 5.689, 20.277], [2.912, 0.777, 16.961], [9.375, 1.839, 23.456], [4.709, 1.806, 15.337], [0.196, 0.389, 24.067], [9.476, 3.689, 20.082], [4.151, 5.343, 16.696], [6.817, 0.154, 22.614], [9.789, 8.275, 16.647], [5.021, 6.113, 14.852], [2.866, 7.387, 23.975], [1.677, 0.258, 22.546], [5.523, 6.926, 17.134], [1.283, 6.865, 22.768], [5.788, 8.808, 22.346], [0.342, 5.775, 18.776], [0.062, 5.166, 22.086], [0.825, 8.834, 22.883], [8.426, 7.44, 19.84], [7.183, 6.367, 15.548], [9.262, 6.341, 15.937], [7.198, 4.717, 14.152], [2.192, 8.888, 13.258], [5.956, 9.995, 16.213], [2.283, 2.867, 13.659], [0.933, 6.75, 11.743], [3.698, 8.604, 15.206], [6.83, 2.089, 12.831], [4.211, 8.968, 17.008], [4.696, 3.733, 13.574], [7.323, 0.354, 17.451], [6.094, 4.232, 16.493], [9.942, 3.867, 17.2], [2.778, 6.643, 17.454], [7.609, 5.312, 18.517], [5.4, 5.387, 12.716], [7.864, 2.25, 18.558], [0.492, 1.83, 15.359], [9.339, 1.137, 13.324], [6.759, 7.015, 12.536], [6.216, 4.131, 11.158]]}, "structure_after_r2SCAN": {"cell_angstrom": [10.5, 10.5, 30.0], "elements": "O O O Si O O Si Si O O O O O O Si O O Si Si O O O Si O O Si Si Si Si O O O Si Si O O O O O O O O O Si O Si O O O O O O Si Si Si O Si O Si O Si O O Si O Si Si O O O O O O O Hf Hf O O O Hf O O O Hf O Hf Hf O O O O Hf O Hf O O Hf O Hf O Hf O O Hf O Hf O O O O O O Hf O O O O Hf Hf Hf O O O O O Hf O Hf O O O Hf Hf Hf O O Hf O Hf O O O O O Pa O O Ba O Ba O O O Pa O Pa O Ba O O Pa O O Ba O O", "tags": "0101010001001100011110011111000000101000011100110011001110000000111100112121111221111222211111112111122221221222211122112221111212112112212211211111111111111111111111", "positions_angstrom": [[1.491, 1.993, 8.936], [2.239, 4.626, 10.18], [9.067, 2.102, 5.43], [6.067, 9.628, 10.819], [9.126, 8.83, 7.587], [3.034, 3.716, 16.485], [10.117, 4.784, 8.311], [3.852, 3.66, 6.599], [1.049, 8.034, 7.654], [5.063, 8.386, 10.414], [8.272, 7.332, 5.587], [5.706, 0.946, 8.157], [7.224, 2.07, 9.932], [0.291, 10.123, 9.122], [5.2, 6.271, 7.213], [8.322, 10.027, 5.392], [3.523, 3.583, 8.159], [1.129, 0.71, 9.974], [3.838, 2.258, 16.618], [5.064, 2.262, 17.717], [9.353, 8.319, 12.216], [2.605, 4.09, 5.686], [10.39, 8.672, 8.59], [2.608, 10.489, 10.273], [8.635, 3.25, 11.594], [7.083, 2.907, 11.308], [7.965, 8.528, 13.093], [9.722, 4.412, 11.454], [1.323, 4.971, 6.061], [8.034, 4.657, 5.784], [4.728, 7.453, 6.207], [4.507, 6.543, 8.661], [7.152, 0.854, 8.908], [3.943, 8.838, 6.503], [2.59, 7.409, 10.054], [4.949, 4.838, 6.509], [10.156, 4.564, 9.876], [9.481, 3.463, 7.607], [6.614, 1.457, 5.711], [8.233, 0.871, 7.689], [0.058, 4.29, 5.321], [7.187, 9.93, 9.687], [3.214, 0.742, 12.712], [3.927, 7.9, 9.307], [1.112, 4.947, 7.689], [1.286, 8.006, 6.042], [0.476, 1.029, 11.389], [3.464, 2.443, 10.629], [4.82, 10.1, 6.076], [6.773, 6.34, 7.474], [0.318, 4.094, 12.528], [9.983, 7.671, 9.78], [9.26, 3.594, 5.99], [5.319, 1.043, 6.566], [2.608, 3.173, 9.427], [3.419, 6.046, 12.072], [3.619, 0.901, 11.191], [9.29, 6.03, 7.672], [9.034, 8.709, 5.963], [0.013, 8.662, 5.313], [8.076, 6.075, 6.59], [2.578, 8.879, 5.653], [1.52, 6.485, 5.564], [8.101, 0.973, 6.066], [6.9, 9.373, 12.182], [2.276, 6.065, 10.941], [9.906, 7.126, 11.276], [8.948, 5.872, 11.591], [3.565, 8.89, 8.082], [4.25, 2.17, 6.17], [5.14, 0.419, 10.947], [9.262, 10.618, 16.54], [6.854, 5.638, 23.697], [8.579, 9.262, 14.39], [4.142, 5.876, 23.797], [1.595, 7.588, 18.836], [7.507, 1.929, 15.557], [6.135, 4.268, 20.268], [5.732, 9.363, 18.333], [4.258, 1.973, 23.836], [8.166, 0.524, 23.839], [7.738, 8.37, 16.909], [5.812, 0.403, 20.477], [9.557, 9.257, 20.063], [0.908, 9.467, 15.563], [6.923, 7.566, 23.01], [1.36, 3.832, 22.228], [5.22, 7.588, 24.23], [10.44, 3.756, 23.816], [0.386, 10.641, 20.523], [3.1, 9.132, 18.717], [6.124, 2.875, 14.479], [0.075, 8.79, 18.146], [0.783, 0.764, 16.644], [8.254, 1.634, 21.48], [2.63, 6.965, 20.538], [9.516, 9.346, 23.632], [5.294, 7.366, 19.936], [3.961, 5.51, 20.188], [4.565, 5.071, 18.336], [9.452, 1.951, 19.771], [7.982, 8.324, 24.403], [8.269, 6.448, 21.866], [9.132, 5.375, 23.391], [5.649, 2.222, 22.403], [4.687, 9.367, 20.168], [2.672, 2.382, 22.755], [4.852, 5.663, 21.982], [0.239, 2.26, 21.615], [2.288, 5.288, 23.234], [2.937, 0.265, 23.996], [8.441, 9.279, 21.922], [6.344, 4.144, 22.249], [8.48, 10.637, 19.11], [3.267, 9.824, 21.639], [2.574, 4.222, 20.64], [10.215, 7.035, 23.876], [4.131, 9.202, 23.466], [6.671, 7.482, 18.477], [6.328, 3.829, 18.282], [4.589, 3.923, 24.311], [5.45, 0.283, 23.957], [7.977, 3.563, 23.295], [0.221, 1.917, 18.206], [0.248, 7.62, 20.585], [9.5, 5.951, 20.055], [2.873, 0.944, 16.864], [9.343, 2.067, 23.173], [4.449, 2.061, 15.141], [0.164, 0.618, 23.784], [9.294, 3.987, 19.781], [4.011, 5.546, 16.462], [6.786, 0.383, 22.331], [9.638, 8.628, 16.179], [4.882, 6.094, 14.592], [2.835, 7.616, 23.692], [1.645, 0.486, 22.263], [5.429, 7.128, 16.785], [1.252, 7.093, 22.485], [5.757, 9.037, 22.063], [0.367, 5.989, 18.575], [0.037, 5.392, 21.804], [0.794, 9.062, 22.599], [8.345, 7.583, 19.516], [7.18, 6.235, 15.554], [9.23, 6.611, 15.617], [7.137, 4.682, 14.006], [1.964, 9.103, 13.05], [5.704, 10.338, 16.017], [2.333, 3.006, 13.462], [0.921, 6.664, 11.688], [3.634, 8.661, 14.892], [6.73, 2.089, 12.671], [4.05, 9.147, 16.678], [4.734, 3.856, 13.24], [7.232, 0.518, 17.227], [5.9, 4.335, 16.217], [10.283, 4.145, 16.963], [2.692, 6.91, 17.17], [7.454, 5.586, 17.826], [5.469, 5.586, 12.634], [7.786, 2.457, 18.292], [0.559, 2.084, 15.304], [9.335, 1.367, 13.415], [7.087, 7.202, 13.47], [6.251, 4.276, 11.119]]}, "run_times": ["melt and quench of 2 cells with the learned potential PET-MAD, 64 runs (166 atoms): 2,533 to 7,048 s each on 4 vCPUs (AMD EPYC, Intel Xeon).", "r²SCAN relaxation, 128 runs (166 atoms): 292 to 1,799 s each on 16 vCPUs (AMD EPYC, Intel Xeon).", "HSE06 single point, 4 runs (166 atoms): 450 to 884 s each on 16 vCPUs (AMD EPYC, Intel Xeon)."]}